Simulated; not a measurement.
{"formula": "C12H11ClO4S", "space_group": "P-1", "property": "Bader charges", "method": {"name": "r²SCAN+rVV10, with Bader's analysis of the density", "program": "our DFT code", "known_error": "In our tests on over 100 crystals, our DFT code's and VASP's mean charges of an element differed by 0.01 e in the median, and by about 0.3 e at most, in perchlorates, where our DFT code's match a calculation with all the electrons."}, "notes": ["Sites are numbered by element in the order of the structure's list, and are given only where an element's atoms differ by 0.05 e or more.", "A Bader charge is not an oxidation state: in a salt it's usually smaller, and in an alloy it also counts how the atoms share the space.", "Our own script averages the atoms' charges, and gives any maximum of the density on a bond between two like atoms of a non-metal or metalloid to those atoms.", "The remaining notes are on the crystal's structure and ground state.", "In a crystal of molecules, the gap in r²SCAN+rVV10 was typically 35 to 45% narrower than by G₀W₀ in our tests."], "caution": "The crystal's structure or ground state is in some doubt; see the notes after the results.", "structure": {"cell": {"a": 7.778, "b": 8.409, "c": 10.131, "alpha": 79.4, "beta": 78.88, "gamma": 67.45}, "sites": [["C", "2i", -0.01, 0.279, 0.0567], ["C", "2i", 0.0034, 0.8768, 0.2634], ["C", "2i", 0.0143, 0.71, 0.4891], ["C", "2i", 0.0551, 0.2338, 0.6355], ["C", "2i", 0.1365, 0.9345, 0.2917], ["C", "2i", 0.1487, 0.7662, 0.5168], ["C", "2i", 0.2046, 0.8791, 0.4169], ["C", "2i", 0.2323, 0.0473, 0.2198], ["C", "2i", 0.3464, 0.0541, 0.3033], ["C", "2i", 0.4017, 0.3345, 0.2311], ["C", "2i", 0.4882, 0.5795, 0.1521], ["C", "2i", 0.4797, 0.1448, 0.286], ["H", "2i", 0.0328, 0.63, 0.8719], ["H", "2i", 0.0318, 0.6527, 0.0448], ["H", "2i", 0.0385, 0.3749, 0.4351], ["H", "2i", 0.0535, 0.0833, 0.8318], ["H", "2i", 0.1006, 0.7968, 0.9118], ["H", "2i", 0.2039, 0.725, 0.6129], ["H", "2i", 0.4267, 0.6571, 0.2361], ["H", "2i", 0.387, 0.6164, 0.081], ["H", "2i", 0.3968, 0.9171, 0.7856], ["H", "2i", 0.3821, 0.4033, 0.8976], ["H", "2i", 0.4711, 0.8671, 0.6175], ["O", "2i", 0.2517, 0.9896, 0.9737], ["O", "2i", 0.2409, 0.4186, 0.2123], ["O", "2i", 0.3307, 0.9538, 0.4242], ["O", "2i", 0.46, 0.602, 0.796], ["S", "2i", 0.2329, 0.1355, 0.0485], ["Cl", "2i", 0.226, 0.3049, 0.6655]], "relaxed_in": "r²SCAN+rVV10", "starting_structure": "a measured one from the Crystallography Open Database"}, "values": {"mean_charges_e": {"C": 0.23, "H": 0.1, "O": -1.22, "S": 1.38, "Cl": -0.27}, "charges_of_unlike_sites_e": {"C1": -0.21, "C2": 0.03, "C3": 0.02, "C4": 0.04, "C5": 0.0, "C6": 0.02, "C7": 0.43, "C8": -0.15, "C9": 0.48, "C10": 1.66, "C11": 0.41, "C12": -0.01, "H1": 0.08, "H2": 0.08, "H3": 0.1, "H4": 0.14, "H5": 0.1, "H6": 0.09, "H7": 0.06, "H8": 0.08, "H9": 0.16, "H10": 0.06, "H11": 0.11, "O1": -1.34, "O2": -1.24, "O3": -1.15, "O4": -1.16}, "mean_basin_volumes_Å3": {"C": 9.4, "H": 6.1, "O": 16.0, "S": 16.1, "Cl": 30.7}}, "ground_state": {"method": "r²SCAN+rVV10", "program": "our DFT code", "energy_above_hull_meV_per_atom": 266, "magnetic_order": "none"}, "notes_on_the_results": {"notes": ["The basins leave out 2% of the cell, where the density is under 0.001 electrons per bohr³.", "The remaining notes are on the crystal's structure and ground state.", "The crystal's relaxation moved far from the starting structure.", "Its volume ends 9% smaller than in the measured structure from which it began. The calculation leaves out thermal and zero-point expansion."]}, "run_times": {"this_property": ["Our DFT code, r²SCAN+rVV10 single point with Bader charges (58 atoms, 80 k-points): 27 s on 16 vCPUs (AMD EPYC)."]}}